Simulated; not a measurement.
{"property": "migration barrier, by several methods", "host": "Y2O3", "host_structure": "bixbyite", "defect": "interstitial B", "charge": 3, "unpaired_electrons": 0, "definition": "The highest point of the lowest path that was found on which the guest can travel without end in at least one direction, counted from the defect's lowest form (a form is a relaxed local minimum), at a fixed charge and spin. As for diffusion in equilibrium, the path needn't pass through that form, though a guest that starts there has to get out of it first. The guest may take a host atom's site while that atom stays beside it (within 3.3 Å for the lowest form, unless the path has a lower one, and about 4.7 Å on the way, or 0.3 Å more in the larger cell). It leaves out the energy to form the defect, and any trapping at others. That path is r²SCAN's, for travel in all three dimensions. A rough first look in r²SCAN tried the charges +3, +1 and −1. This one was taken as the lowest of those over part of the gap. It needn't be the stable one at a given Fermi level.", "in_every_method": "The structures are r²SCAN's, in fixed supercells on the host's r²SCAN lattice, and the other methods' values are at those. A method shares the doubts of those that it builds on. There is no zero-point, thermal or spin–orbit term, and the two functionals have no added dispersion term. The values are for supercells with no spin polarisation, and a state with opposite moments on two parts of the defect can be lower. A charged cell has a uniform background, and no correction, which would nearly cancel in a barrier.", "check_against_measurements": "The only measured barriers of interstitials in oxides were of H, Li and He in TiO₂, SnO₂ and In₂O₃. The methods agreed far better with each other than with those. The search can miss a lower form or path, which no later method would mend, and a measured barrier can include trapping or be along a harder direction.", "methods": [{"method": "r²SCAN", "program": "dft", "how": "Plane-wave PAW DFT, on the host's r²SCAN lattice, with the supercell fixed and all atoms free. Forms were relaxed from many starts and joined by climbing-image elastic bands, in r²SCAN at 420 eV, in 80 sites with one mean-value k-point. The search then went on from its low forms and hops in 320 sites with the Γ point. In all it took 191 relaxations and 166 bands in r²SCAN. r²SCAN's barrier is from single points on the deciding structures, at 520 eV with one mean-value k-point. Those runs were made earlier, and aren't among the times below.", "known_error": "It missed 5 measured barriers in oxides by 0.42 eV on average (at worst 1.16 too low).", "barrier_eV": 2.25}, {"method": "HSE06", "program": "dft", "how": "r²SCAN's value, plus the change from r²SCAN to HSE06 in self-consistent single points, in 80 sites at 520 eV with one mean-value k-point.", "known_error": "It missed 5 measured barriers in oxides by 0.44 eV on average (at worst 1.17 too low).", "barrier_eV": 2.29}, {"method": "RPA+ on r²SCAN's orbitals", "program": "dft", "how": "r²SCAN's value, plus the change from r²SCAN to exact exchange with random-phase correlation and a local short-range correction, evaluated once on r²SCAN's orbitals. That is for the whole cell of 80 sites at 500 eV, without the cores' correlation, at the one k-point (½, ½, 0).", "known_error": "It missed 5 measured barriers in oxides by 0.47 eV on average (at worst 1.16 too low). Another k-point moved its change by up to 0.24 eV in a test with a small gap, and by 0.03 or less in four others.", "barrier_eV": 2.31, "each_run_with_its_scf": ["15.3 minutes on 32 vCPUs, with 19 GiB", "18.1 minutes on 32 vCPUs, with 19 GiB"]}, {"method": "RPA+ on HSE06's orbitals", "program": "dft", "how": "HSE06's value, plus the change from HSE06 to exact exchange with random-phase correlation and a local short-range correction, evaluated once on HSE06's orbitals. That is for the whole cell of 80 sites at 500 eV, without the cores' correlation, at the one k-point (½, ½, 0).", "known_error": "It missed 5 measured barriers in oxides by 0.47 eV on average (at worst 1.16 too low). Other k-points moved its change by up to 0.05 eV in five hops in Si and Ge.", "barrier_eV": 2.31, "each_run_with_its_scf": ["18.7 minutes on 32 vCPUs, with 22 GiB", "18.9 minutes on 32 vCPUs, with 22 GiB"]}, {"method": "CCSD(T) embedded in RPA+", "program": "dft", "how": "The value in RPA+ on HSE06's orbitals, plus the change when coupled cluster with singles, doubles and perturbative triples replaces it for 80 electrons on and around 1 B, 4 O and 6 Y, in the same cell and at the same k-point. It keeps about 8 to 11 virtual natural orbitals for each occupied one, with an MP2 correction for more. The rest of the crystal stays in RPA+.", "known_error": "It missed 5 measured barriers in oxides by 0.46 eV on average (at worst 1.13 too low). A larger region or more virtual orbitals moved it by up to 0.03 eV in five simple closed-shell hops.", "barrier_eV": 2.28, "each_run_with_its_scf_and_rpa": ["101.2 minutes on 60 vCPUs, with 44 GiB", "76.1 minutes on 60 vCPUs, with 44 GiB"]}], "warnings_in_those_runs": {"correlation_precision": "With these settings, the correlated method runs partly below double precision."}, "structures": {"about": "r²SCAN's places in the smaller cell, in Å, of the atoms near the change, at the minimum and then at the saddle, where like atoms are paired by nearness. The saddle needn't lie beside the minimum, so the arrows needn't show a single hop, and an atom's periodic image may be nearer to the guest than the place that is shown. A star marks CCSD(T)'s region.", "unit_cell_ang": [[10.609, 0.0, 0.0], [0.0, 10.609, 0.0], [0.0, 0.0, 10.609]], "supercell_ang": [[0.0, 10.609, 0.0], [10.609, 0.0, 0.0], [0.0, 0.0, -10.609]], "atoms": ["B* 0.00 0.00 0.00 → 0.10 -1.12 0.69", "O* 0.57 1.16 0.50 → 0.85 -0.04 1.17", "O* 0.77 -3.39 0.98 → 0.51 -2.50 0.90", "O* -1.02 -0.62 0.69 → -1.35 -0.99 0.87", "O* 0.57 -0.61 -1.11 → 0.49 -0.94 -1.17", "Y* 2.60 0.36 -0.37 → 2.43 0.19 -0.34", "Y* -0.73 0.75 2.53 → -0.77 0.64 2.57", "Y* 1.67 -4.99 -0.35 → 1.72 -5.09 -0.45", "Y* -0.78 -2.58 -0.49 → -1.07 -2.68 -0.81", "Y* 1.96 -2.31 2.62 → 1.96 -2.13 2.65", "Y* -0.67 -4.63 2.34 → -0.73 -4.61 2.36", "Y -0.75 3.08 -0.35 → -0.82 3.16 -0.37", "O 0.31 -0.94 3.50 → 0.28 -0.93 3.70", "Y 2.04 3.04 2.02 → 2.06 3.08 2.08", "O 3.22 -1.28 1.02 → 3.35 -1.35 1.03", "O -2.17 1.91 1.08 → -2.00 1.92 1.10", "O -2.11 -3.75 0.75 → -2.10 -3.90 0.71", "O 0.43 -3.69 -1.91 → 0.43 -3.83 -1.87", "O 0.70 -3.80 3.90 → 0.72 -3.77 3.81", "O 0.38 -6.32 1.17 → 0.43 -6.18 1.13", "O -1.71 1.63 -1.82 → -1.70 1.69 -1.81", "O -2.17 -1.27 -1.75 → -2.31 -1.20 -1.82", "Y -3.02 0.38 -0.40 → -2.94 0.39 -0.37", "O 0.80 1.94 3.53 → 0.75 1.95 3.51", "O 3.57 1.62 1.16 → 3.45 1.59 1.16", "Y -0.76 0.04 -3.09 → -0.71 0.03 -3.00"]}, "run_times": ["r²SCAN single point, in the DFT code, 2 runs (81 atoms): 6 to 10 s each on 16 vCPUs (AMD EPYC).", "HSE06 single point, in the DFT code, 2 runs (81 atoms): 43 to 47 s each on 16 vCPUs (AMD EPYC).", "RPA+ single point on r²SCAN's orbitals, in the DFT code, 2 runs (81 atoms): 920 to 1,084 s each on 32 vCPUs (AMD EPYC).", "RPA+ single point on HSE06's orbitals, in the DFT code, 2 runs (81 atoms): 1,125 to 1,135 s each on 32 vCPUs (AMD EPYC).", "CCSD(T) within RPA+ single point on HSE06's orbitals, in the DFT code, 2 runs (81 atoms): 4,566 to 6,076 s each on 60 vCPUs (Intel Xeon)."]}